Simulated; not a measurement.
{"formula": "Ta2VMo", "space_group": "Fm-3m", "property": "magnetic ground state among collinear orders", "method": {"name": "r²SCAN", "program": "dft", "known_error": "On metals of V to Ni other than oxides and halides in our tests, it told rightly whether a magnet has a net moment or is an antiferromagnet in 82 of 96, made strong magnets' net moments 14% too large on average, and gave moments to 13 of 22 that have no magnetic order. Its competing phases and elements may have used any of our builds. Put on one zero, their energies agreed within 0.13 meV per atom in nine of ten, but about one magnetic run in fifty ended in another state."}, "notes": ["The moments are spins alone, and a site's is that within a sphere whose radius is about 0.4 of its atom's shortest bond.", "The values with spin–orbit coupling rest on a further run, with no atom moved and the spins started along c. All the others leave it out.", "Plain r²SCAN's moments in the antiferromagnetic metals that we tested were about right where the measured ones are large, but 1 to 2 μB too high where those are about 2 μB or less. Plain r²SCAN also gives moments, small or large, to many metals that have no magnetic order."], "caution": "Some of these results are doubtful; see the notes after them.", "structure": {"cell": {"a": 6.413}, "sites": [["Ta", "8c", 0.25, 0.25, 0.25], ["V", "4a", 0, 0, 0], ["Mo", "4b", 0.5, 0.5, 0.5]], "relaxed_in": "r²SCAN", "starting_structure": "a calculated one from the Alexandria database"}, "values": {"magnetic_order": "antiferromagnetic", "kind_of_order_is_decided_in_this_method": true, "net_moment_μB_per_formula_unit": 0.0, "site_moments_μB": {"Ta": [0.05, -0.05], "V": [1.53, -1.53]}, "with_spin_orbit": {"sizes_of_spin_moments_μB": {"V": 1.56}}, "without_it_on_the_same_k_points": {"sizes_of_spin_moments_μB": {"V": 1.51}}, "list_of_orders": [{"order": "the ground state's order (spins opposed in half of the V–V pairs at 4.53 Å and all at 6.40 Å)", "energy_meV_per_magnetic_atom": -65}, {"order": "spins opposed in 2/3 of the V–V pairs at 4.53 Å and 1/3 at 6.40 Å", "energy_meV_per_magnetic_atom": -12.8}, {"order": "parallel spins", "energy_meV_per_magnetic_atom": 0}, {"order": "spins opposed in 2/3 of the V–V pairs at 4.53 Å and none at 6.40 Å", "energy_meV_per_magnetic_atom": 22}]}, "ground_state": {"method": "r²SCAN", "program": "dft", "energy_above_hull_meV_per_atom": 58}, "notes_on_the_results": {"notes": ["By their coarse meshes of k-points, the list's energies can be several meV off.", "Spins are opposed in half of the V–V pairs at 4.53 Å and in all at 6.41 Å. The spins form alternating (111) layers, 3.7 Å apart.", "This is the lowest state found from five collinear starts. The list's distances and energies, per V, are from rougher runs with fewer k-points, on the structure relaxed from parallel spins. With the two compared states relaxed and with the full k-points, this state lies 56 meV per V below parallel spins. The list leaves out the state without moments, which lies at +59.", "In its magnetic order, a distortion strains the crystal by up to 0.3%, which is averaged out in the structure that is given."]}}